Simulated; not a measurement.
{"material": "amorphous SiO₂/largely crystalline HfO₂ with an oxide layer of 75% W and 25% Nb", "family": "dipole layers between amorphous silica and largely crystalline hafnia", "design": {"dopant": "W", "codopant": "Nb", "share": 25}, "added_cations_1e14_per_cm2": {"Nb": 1.81, "W": 5.44}, "method": "Learned potentials made this structure. NEP89 quenched the two films, and PET-MAD relaxed them, and then, with every mass set to 25 u, melted the middle of the stack at 5000 K, held it at 3200 K for 4.5 ps, cooled it to 1400 K in 9 ps and then to 100 K, and relaxed it. r²SCAN at 500 eV (PAW, Γ point, dipole correction) then relaxed it for up to 12 steps, towards 0.12 eV/Å. Atoms tagged 0 stayed where the potentials put them, and those tagged 2 moved as one body. The undoped stacks' and crystalline oxides' values were calculated beforehand in the DFT code, with the same PAW files. A threshold shift is the vacuum step of a blank, which is the same stack with a layer of HfO₂, less this stack's.", "check_against_measurements": "This method missed its check: for six elements, differences between mean shifts were 0.32 V off, where 0.25 was allowed and predicting no change gives 0.44. That supports a large change's direction, and not its size. The other quantities are unchecked. No measured shift was compared for Nb. No measured shift was compared for W.", "limits": "There is no silicon channel, gate metal or fixed charge, and the layer was put at the interface by hand. The potentials have no explicit long-range electrostatics. PET-MAD's energies favour large dipoles more than r²SCAN's do, so it probably exaggerates differences between layers. The slab's free faces can set its gap. The melt's height is fixed by an assumed volume for each oxide, which the added thickness mostly repeats.", "note": "This is one small glass. Its step scatters from glass to glass by 0.6 to 1.2 V, depending on the layer, so only the mean of many is a prediction. A state's shares are as the DFT code divides it among the atoms, and another division would give other shares.", "zero_of_the_shifts": "The blank only adds HfO₂ to HfO₂, which should shift nothing, yet its vacuum step lies 0.26 ± 0.05 V from that of the stack with no layer, for an unknown cause. So the zero of these shifts is unsure by about that much, and those from the blank were mostly more negative than the measured ones. This layer's mean shift is negative from the blank and positive from the stack with no layer, so the calculation doesn't show which way it moves a threshold.", "threshold_shift_of_all_cells_V": {"mean": -0.154, "standard_error": 0.077, "cells": 127, "mean_from_the_stack_with_no_layer": 0.11}, "r2SCAN": {"vacuum_step_hafnia_less_silica_eV": -1.428, "slab_gap_eV": 3.184, "highest_filled_state_shares": {"O": 0.93, "Si": 0.0, "Hf": 0.05, "Nb": 0.0, "W": 0.02}, "lowest_empty_state_shares": {"O": 0.4, "Si": 0.0, "Hf": 0.07, "Nb": 0.0, "W": 0.53}, "threshold_shift_V": -0.18, "largest_force_left_eV_per_angstrom": 0.089, "dopants": {"Nb": {"effective_coordination_number": 4.33, "oxygen_bond_angstrom": 1.891, "share_of_its_oxygens_on_Si": 0.5, "share_of_its_oxygens_on_Hf": 0.1}, "W": {"effective_coordination_number": 4.52, "oxygen_bond_angstrom": 1.828, "share_of_its_oxygens_on_Si": 0.07, "share_of_its_oxygens_on_Hf": 0.76}}, "Si_O_Si_bridges": 45, "oxygens_on_one_Si": 6, "O_O_bonds": 0}, "structure_from_the_learned_potentials": {"cell_angstrom": [10.5, 10.5, 31.0], "elements": "O O O Si O Si O Si O O O Si Si O Si O Si O O Si O O O Si Si O O O Si Si O Si O Si O Si O Si O Si O O Si O Si O O O O Si O O O O O O O O O O Si O Si O Si O O O O O Si O Hf Hf O Hf O O O O O O Hf O Hf Hf O Hf O Hf O O O O O Hf Hf Hf O O Hf O Hf O O O O Hf Hf O O O Hf O O O Hf O O Hf O O O Hf O O O O O O Hf O Hf O O O Hf O O Hf O O Hf O O O O O O O O O O O O Nb W W O O O Nb O O W O O O O W W O O W O", "tags": "1110100110100011111010010000001110010101011001001011010100111100100011102221121221221211112211121112121211212121221211222122212121112122121212211111111111111111111111111111111", "positions_angstrom": [[2.718, 5.951, 10.25], [3.68, 1.809, 12.267], [4.338, 0.964, 10.042], [3.048, 6.274, 8.728], [5.766, 5.917, 10.105], [3.704, 4.766, 6.263], [3.866, 1.414, 7.773], [3.723, 0.288, 12.812], [7.93, 6.456, 14.09], [5.513, 8.206, 5.648], [6.642, 4.95, 12.323], [8.765, 9.824, 6.581], [5.03, 0.634, 8.59], [2.208, 0.648, 5.824], [1.962, 8.625, 13.43], [3.343, 8.445, 14.358], [5.628, 7.27, 9.258], [6.056, 8.591, 10.066], [8.792, 1.592, 10.005], [8.962, 6.721, 6.772], [0.65, 8.606, 14.35], [8.94, 5.704, 8.052], [10.147, 10.12, 5.736], [1.535, 6.763, 11.02], [7.987, 1.631, 8.568], [7.657, 6.452, 5.802], [0.04, 3.918, 9.209], [5.44, 9.821, 7.699], [5.764, 9.775, 6.092], [8.961, 4.293, 8.848], [2.294, 10.007, 12.635], [6.135, 8.996, 11.638], [1.24, 8.141, 10.126], [3.611, 1.467, 6.173], [2.461, 5.691, 5.66], [6.55, 6.258, 13.269], [8.666, 0.412, 7.771], [10.165, 1.33, 10.871], [1.766, 6.825, 7.907], [0.571, 9.502, 9.429], [6.324, 6.992, 7.846], [7.848, 4.337, 10.069], [3.918, 2.42, 10.768], [6.371, 1.542, 8.64], [6.106, 6.777, 6.24], [9.785, 0.327, 12.086], [8.414, 3.063, 7.918], [5.112, 5.533, 5.837], [9.29, 8.234, 12.529], [1.471, 6.856, 6.298], [4.899, 9.854, 12.204], [0.825, 0.511, 10.027], [4.819, 0.511, 5.496], [0.651, 5.375, 11.241], [8.879, 8.308, 7.177], [5.237, 3.406, 10.671], [3.632, 4.993, 7.884], [3.628, 3.132, 5.851], [1.963, 7.329, 12.459], [0.253, 2.712, 11.468], [9.019, 9.493, 11.555], [6.303, 7.628, 12.444], [1.202, 9.896, 6.243], [1.726, 8.403, 5.763], [6.382, 4.585, 10.77], [1.096, 9.805, 7.847], [4.09, 7.516, 8.927], [7.354, 10.024, 5.764], [8.484, 7.113, 17.649], [2.53, 3.264, 10.373], [0.974, 3.87, 10.577], [10.402, 6.494, 6.03], [4.232, 9.318, 25.07], [9.488, 9.314, 25.082], [5.378, 0.565, 25.504], [5.904, 7.483, 19.972], [1.882, 4.15, 21.808], [0.452, 2.313, 23.685], [2.037, 9.342, 20.015], [5.704, 5.817, 23.685], [5.374, 4.068, 25.499], [9.882, 6.024, 19.76], [4.228, 5.815, 25.069], [8.234, 2.314, 23.499], [7.382, 9.01, 17.567], [1.57, 0.565, 23.967], [7.151, 4.132, 21.851], [3.448, 9.274, 21.49], [6.79, 2.305, 20.234], [8.535, 5.893, 21.397], [0.455, 9.315, 23.686], [8.23, 5.817, 23.498], [1.026, 0.767, 18.644], [0.759, 7.514, 18.064], [4.325, 0.713, 21.668], [1.564, 7.564, 23.963], [2.371, 2.053, 17.613], [3.038, 2.384, 21.274], [7.127, 7.579, 21.838], [2.938, 0.57, 25.442], [5.938, 4.237, 20.108], [0.132, 7.56, 25.497], [3.294, 5.77, 21.345], [5.374, 7.566, 25.5], [4.422, 7.498, 21.546], [5.82, 9.71, 16.109], [8.192, 0.566, 25.46], [0.712, 7.582, 20.241], [4.229, 2.315, 25.072], [6.992, 0.338, 21.644], [2.977, 5.812, 23.48], [0.953, 2.164, 20.712], [1.566, 4.063, 23.964], [2.983, 9.326, 23.482], [7.632, 8.755, 19.626], [5.71, 9.318, 23.69], [8.495, 2.415, 21.347], [5.908, 7.858, 18.027], [2.935, 4.067, 25.438], [9.486, 2.311, 25.081], [0.449, 5.812, 23.681], [9.71, 7.59, 21.693], [8.189, 7.566, 25.455], [6.82, 4.066, 23.981], [0.131, 4.062, 25.499], [4.667, 5.784, 19.769], [2.982, 2.313, 23.481], [2.318, 3.299, 19.116], [2.935, 7.567, 25.432], [6.414, 0.252, 18.555], [8.471, 9.233, 21.352], [9.632, 4.08, 21.409], [9.484, 5.812, 25.08], [1.88, 0.366, 21.872], [8.188, 4.065, 25.455], [8.238, 9.323, 23.499], [0.628, 4.217, 19.934], [0.136, 0.562, 25.502], [1.93, 7.577, 21.873], [6.824, 0.567, 23.984], [4.378, 3.896, 21.408], [5.708, 2.316, 23.691], [6.819, 7.566, 23.982], [4.691, 5.613, 16.76], [3.608, 8.148, 16.687], [3.947, 0.402, 14.437], [10.17, 6.435, 15.689], [4.273, 1.777, 19.507], [8.929, 0.18, 17.53], [10.08, 9.363, 19.953], [6.234, 3.726, 15.227], [6.158, 3.653, 18.138], [9.35, 2.522, 19.271], [9.517, 9.224, 9.995], [9.583, 0.628, 21.442], [3.79, 6.648, 15.346], [4.084, 9.733, 15.906], [5.674, 0.719, 20.106], [0.631, 2.165, 16.641], [5.025, 9.424, 20.146], [8.389, 2.697, 16.582], [9.331, 7.758, 14.435], [8.415, 8.792, 15.558], [5.19, 6.172, 14.159], [9.511, 1.86, 17.534], [0.054, 4.6, 17.862], [3.356, 0.295, 17.128], [1.88, 5.886, 19.936], [7.197, 5.804, 19.907], [0.724, 0.307, 20.354], [5.266, 3.916, 16.611], [7.459, 9.896, 11.683], [2.384, 5.723, 15.079], [10.073, 6.327, 17.498], [3.784, 2.889, 16.441]]}, "structure_after_r2SCAN": {"cell_angstrom": [10.5, 10.5, 31.0], "elements": "O O O Si O Si O Si O O O Si Si O Si O Si O O Si O O O Si Si O O O Si Si O Si O Si O Si O Si O Si O O Si O Si O O O O Si O O O O O O O O O O Si O Si O Si O O O O O Si O Hf Hf O Hf O O O O O O Hf O Hf Hf O Hf O Hf O O O O O Hf Hf Hf O O Hf O Hf O O O O Hf Hf O O O Hf O O O Hf O O Hf O O O Hf O O O O O O Hf O Hf O O O Hf O O Hf O O Hf O O O O O O O O O O O O Nb W W O O O Nb O O W O O O O W W O O W O", "tags": "1110100110100011111010010000001110010101011001001011010100111100100011102221121221221211112211121112121211212121221211222122212121112122121212211111111111111111111111111111111", "positions_angstrom": [[2.73, 5.914, 10.239], [3.753, 1.698, 12.33], [4.33, 0.928, 10.045], [3.048, 6.274, 8.728], [5.724, 5.844, 10.087], [3.704, 4.766, 6.263], [3.866, 1.414, 7.773], [3.858, 0.18, 12.884], [8.104, 6.333, 14.02], [5.513, 8.206, 5.648], [6.672, 4.877, 12.313], [8.765, 9.824, 6.581], [5.03, 0.634, 8.59], [2.208, 0.648, 5.824], [2.146, 8.47, 13.522], [3.533, 8.225, 14.418], [5.624, 7.215, 9.261], [6.132, 8.49, 10.09], [8.776, 1.566, 10.014], [8.962, 6.721, 6.772], [0.851, 8.421, 14.464], [8.94, 5.704, 8.052], [10.147, 10.12, 5.736], [1.572, 6.742, 11.027], [7.987, 1.631, 8.568], [7.657, 6.452, 5.802], [0.04, 3.918, 9.209], [5.44, 9.821, 7.699], [5.764, 9.775, 6.092], [8.961, 4.293, 8.848], [2.422, 9.902, 12.798], [6.215, 8.881, 11.661], [1.293, 8.134, 10.15], [3.611, 1.467, 6.173], [2.461, 5.691, 5.66], [6.673, 6.158, 13.291], [8.666, 0.412, 7.771], [10.149, 1.306, 10.876], [1.766, 6.825, 7.907], [0.6, 9.487, 9.438], [6.324, 6.992, 7.846], [7.839, 4.319, 10.057], [3.921, 2.352, 10.827], [6.371, 1.542, 8.64], [6.106, 6.777, 6.24], [9.818, 0.3, 12.1], [8.414, 3.063, 7.918], [5.112, 5.533, 5.837], [9.493, 8.184, 12.581], [1.471, 6.856, 6.298], [4.973, 9.765, 12.159], [0.827, 0.502, 10.034], [4.819, 0.511, 5.496], [0.665, 5.365, 11.251], [8.879, 8.308, 7.177], [5.232, 3.345, 10.711], [3.632, 4.993, 7.884], [3.628, 3.132, 5.851], [2.079, 7.256, 12.458], [0.211, 2.702, 11.466], [9.119, 9.418, 11.61], [6.336, 7.525, 12.496], [1.202, 9.896, 6.243], [1.726, 8.403, 5.763], [6.372, 4.53, 10.765], [1.096, 9.805, 7.847], [4.09, 7.516, 8.927], [7.354, 10.024, 5.764], [8.854, 6.765, 17.754], [2.526, 3.207, 10.462], [0.966, 3.847, 10.594], [10.402, 6.494, 6.03], [4.761, 8.849, 25.137], [10.018, 8.844, 25.149], [5.908, 0.096, 25.571], [6.373, 7.038, 20.074], [2.383, 3.673, 21.858], [0.982, 1.844, 23.753], [2.55, 8.928, 20.012], [6.233, 5.348, 23.752], [5.904, 3.598, 25.566], [10.352, 5.543, 19.83], [4.757, 5.345, 25.137], [8.764, 1.844, 23.566], [7.688, 8.636, 17.644], [2.099, 0.096, 24.035], [7.65, 3.657, 21.914], [3.926, 8.811, 21.56], [7.282, 1.862, 20.231], [9.029, 5.406, 21.45], [0.984, 8.846, 23.754], [8.759, 5.347, 23.566], [1.404, 0.33, 18.566], [1.166, 7.033, 18.068], [4.868, 0.233, 21.834], [2.094, 7.094, 24.031], [2.501, 1.682, 17.319], [3.55, 1.893, 21.454], [7.644, 7.126, 21.901], [3.468, 0.1, 25.51], [6.377, 3.785, 20.163], [0.661, 7.09, 25.564], [3.76, 5.313, 21.403], [5.903, 7.096, 25.568], [4.905, 7.037, 21.646], [6.117, 9.34, 16.124], [8.722, 0.096, 25.528], [1.171, 7.099, 20.258], [4.758, 1.845, 25.139], [7.544, -0.054, 21.722], [3.507, 5.342, 23.548], [1.631, 1.711, 20.618], [2.095, 3.594, 24.032], [3.513, 8.857, 23.55], [8.064, 8.374, 19.698], [6.239, 8.849, 23.758], [8.965, 1.958, 21.396], [6.262, 7.447, 18.127], [3.464, 3.597, 25.506], [10.016, 1.841, 25.149], [0.979, 5.343, 23.749], [10.2, 7.131, 21.727], [8.718, 7.096, 25.523], [7.349, 3.596, 24.048], [0.661, 3.593, 25.567], [5.128, 5.349, 19.854], [3.511, 1.844, 23.548], [2.531, 2.968, 18.7], [3.465, 7.098, 25.5], [6.702, -0.162, 18.606], [8.982, 8.792, 21.391], [10.146, 3.589, 21.473], [10.013, 5.342, 25.148], [2.371, -0.088, 21.915], [8.718, 3.595, 25.522], [8.768, 8.854, 23.567], [1.079, 3.755, 19.899], [0.665, 0.093, 25.57], [2.412, 7.132, 21.901], [7.353, 0.097, 24.052], [4.868, 3.459, 21.5], [6.238, 1.846, 23.759], [7.348, 7.097, 24.049], [4.695, 5.238, 16.855], [3.855, 7.908, 16.757], [4.231, 0.19, 14.49], [10.378, 6.155, 15.636], [4.718, 1.393, 19.719], [9.197, -0.184, 17.676], [10.586, 8.898, 19.988], [6.473, 3.637, 15.331], [6.249, 3.25, 18.19], [9.824, 2.166, 19.337], [9.562, 9.181, 10.026], [10.146, 0.231, 21.396], [3.953, 6.396, 15.449], [4.385, 9.455, 15.926], [6.12, 0.31, 20.221], [0.699, 1.714, 16.489], [5.524, 8.988, 20.294], [8.45, 2.311, 16.799], [9.551, 7.549, 14.455], [8.673, 8.509, 15.659], [5.411, 6.039, 14.308], [9.713, 1.508, 17.589], [0.255, 4.218, 17.793], [3.743, 0.03, 17.18], [2.349, 5.406, 19.974], [7.658, 5.334, 19.978], [1.263, -0.144, 20.295], [5.401, 3.596, 16.648], [7.549, 9.751, 11.762], [2.542, 5.534, 15.024], [10.4, 5.955, 17.442], [4.003, 2.52, 16.231]]}, "run_times": ["melt and quench of 2 cells with the learned potential PET-MAD, 64 runs (175 atoms): 2,221 to 6,387 s each on 4 vCPUs (AMD EPYC, Intel Xeon).", "r²SCAN relaxation, 128 runs (175 atoms): 112 to 1,471 s each on 16 vCPUs (AMD EPYC, Intel Xeon).", "HSE06 single point, 4 runs (175 atoms): 628 to 1,194 s each on 16 vCPUs (AMD EPYC, Intel Xeon)."]}